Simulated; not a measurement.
{"fragment": "cyclo[C(CH2O)CHCHCHCH]", "formula": "C6H6O", "face": "Rh(100)", "about": "Part of a network of reactions for the thermal atomic layer deposition of Rh on itself. The slab was cut from the crystal at rev-vdW-DF2's lattice (a = 3.811 Å), and is 7.6 Å thick, with its lowest 60% of atoms held. In rev-vdW-DF2 its surface energy is 14% above that of the lowest face that was tried, (111). In rev-vdW-DF2's tests of this slab with Cl, CO and an adatom, a finer k-mesh than the energies' moved an energy of adsorption by up to 0.01 eV (0.6%), a wider cell (where the site was the same) by 0.007 eV (0.4%), and more held layers by 0.02 eV (1.1%), where the percentages are of those energies' mean size.", "method": "Plane-wave PAW DFT. rev-vdW-DF2 made the structures and vibrations, from starts that learned potentials proposed, and r²SCAN+rVV10, optB88-vdW and RPBE are single points on those structures. optB88-vdW is close kin to rev-vdW-DF2, so their agreement shows little, and RPBE has no dispersion, so it binds large fragments too weakly. A star marks what is adsorbed. Each fragment is alone in its cell on a clean face, where a film that grows is crowded and rough. Energies are electronic, with no zero-point energy unless they say so. The slab is Rh80, with its lowest 48 atoms held, in a cell of 1.16 nm² by 25 Å, with a dipole correction. Its k-mesh is 2×2 shifted for structures and 3×3 for energies, which are extrapolated from a Gaussian smearing of 0.2 eV. Each energy had a search for lower electronic states. rev-vdW-DF2's also tested for a magnet, and the other methods have spin only where it found one. Free molecules and solids were relaxed in rev-vdW-DF2 too, in cells and meshes of their own, and each method has one cutoff for them and the slab. Atoms count as bonded within 1.22 times the sum of their covalent radii plus 0.1 Å, and hollows of different stacking aren't told apart. Wavenumbers are with the slab held still, so by the reduced mass the stretch of a bond to one of its atoms is too low, by up to about half where that atom is much the lighter.", "search": "The learned potential PET-MAD relaxed 112 starts, which were made by docking it at random sites. It then tried 96 changes to the lowest. Another learned potential relaxed 144 more starts. DFT relaxed 3 of the proposed structures.", "known_errors": ["Against 9 binding energies of H, O and small molecules on Ru, Rh and Ir, derived from measurements, the mean absolute error was 0.33 eV (29% of the mean size) in rev-vdW-DF2, 0.49 (43%) in r²SCAN+rVV10, 0.33 (29%) in optB88-vdW and 0.29 (25%) in RPBE. In rev-vdW-DF2, all of them were too strong. RPBE's error is mostly that of NH₃ and two alkanes, which it binds too weakly or not at all. In rev-vdW-DF2, 7 differences between them of over 0.2 eV (0.61 on average) were 25% off, and 100% had the right sign. So rev-vdW-DF2 missed our pass mark (0.2 eV and 25%, with differences under 50% off and 85% right in sign). Trends between faces are barely tested. No measured case had a halogen, a precursor or a large ligand, or was on Mo or a compound.", "A random 75 early fragments were searched again, about three times as hard and from another seed. In rev-vdW-DF2 that found a state over 0.1 eV lower (3% of a mean formation energy) in 6 of them, by at most 0.8 eV. The larger ones among them had had about 50 to 65 starts on PET-MAD, where later ones have 112."], "first_starts_that_became_something_else_on_PET-MAD": {"cyclo[C(CHO)CHCHCHCH]* + H*": 13, "cyclo[C(CH2O)CCHCHCH]* + H*": 8, "cyclo[C(CH2O)CHCCHCH]* + H*": 6, "[CH]1[CH][CH][C]2([CH]1)[CH2][O]2*": 4, "others": 1}, "formation_energy_eV": {"reaction": "H2O(g) + 6 CH4(g) → cyclo[C(CH2O)CHCHCHCH]* + 10 H2(g)", "rev-vdW-DF2": 4.34, "r²SCAN+rVV10": 4.82, "optB88-vdW": 4.37, "RPBE": 7.09, "range": "2.75 eV, 53% of their mean size (0.48 eV without RPBE)", "signs": "agree"}, "in_rev-vdW-DF2": {"bonded": "O to 2 Rh; C to 2 Rh; C to 1 Rh (×4)", "bonds_to_the_slab_Å": {"O1–Rh(s)": [2.07, 2.08], "C5–Rh(s)": [2.44, 2.44], "C6–Rh(s)": [2.14], "C8–Rh(s)": [2.14], "C10–Rh(s)": [2.14], "C12–Rh(s)": [2.14]}, "own_bonds_Å": {"O1–C2": 1.43, "C2–C5": 1.51, "C5–C6": 1.46, "C6–C8": 1.47, "C8–C10": 1.48, "C5–C12": 1.46, "C10–C12": 1.47}, "bader_charge_e": -0.63, "bader_charges_e": {"O1": -0.94, "C2": 0.51, "C5": -0.1, "C6": -0.1, "C8": -0.09, "C10": -0.09, "C12": -0.1}, "work_function_eV": {"clean": 5.37, "with_it": 4.52}, "d_band_centre_of_the_bonded_atoms_when_clean_eV": -1.69, "largest_move_of_a_slab_atom_Å": 0.1, "wavenumbers_cm-1": "89 118 124 270 311 339 347 364 388 435 564 586 692 739 748 757 804 859 875 915 918 937 965 1008 1116 1157 1220 1248 1270 1290 1315 1350 1416 2903 2945 3013 3025 3052 3054", "poses_and_their_eV_above_it_on_the_structures_mesh": [["O to 2 Rh; C to 2 Rh; C to 1 Rh (×4)", 0.0], ["O to 2 Rh; C to 1 Rh (×4); C to 2 Rh", 0.46], ["O to 1 Rh; C to 2 Rh; C to 1 Rh (×4)", 0.48]], "structure_Å": "O1 0.00 0.00 1.60; C2 0.01 -1.05 2.57; H3 -0.88 -0.89 3.21; H4 0.91 -0.89 3.19; C5 0.00 -2.47 2.06; C6 -1.18 -3.33 2.06; H7 -2.11 -3.03 2.55; C8 -0.74 -4.74 2.03; H9 -1.29 -5.50 2.59; C10 0.74 -4.74 2.03; H11 1.28 -5.51 2.59; C12 1.18 -3.34 2.06; H13 2.11 -3.04 2.55; Rh(s) -1.41 0.10 0.08; Rh(s) 1.40 0.10 0.08; Rh(s) -1.38 -2.62 0.05; Rh(s) 1.38 -2.62 0.05; Rh(s) -1.34 -5.29 0.05; Rh(s) 1.34 -5.29 0.05"}, "run_times": ["a search for a fragment's poses with the learned potential PET-MAD (93 atoms): 1,229 s on 16 vCPUs (Intel Xeon).", "relaxations with a learned potential, and not DFT (93 atoms): 30 s on one shared H100.", "rev-vdW-DF2 relaxation of a slab, 4 runs (80 to 93 atoms): 67 to 176 s each on 16 vCPUs (AMD EPYC, Intel Xeon).", "rev-vdW-DF2 single point on a slab, with a search for lower electronic states, 3 runs (80 to 93 atoms): 36 to 956 s each on 16 vCPUs (AMD EPYC, Intel Xeon).", "r²SCAN+rVV10 single point on a slab, with a search for lower electronic states, 2 runs (80 to 93 atoms): 157 to 221 s each on 16 vCPUs (AMD EPYC).", "optB88-vdW single point on a slab, with a search for lower electronic states, 2 runs (80 to 93 atoms): 57 to 129 s each on 16 vCPUs (AMD EPYC, Intel Xeon).", "RPBE single point on a slab, with a search for lower electronic states, 2 runs (80 to 93 atoms): 70 to 153 s each on 16 vCPUs (AMD EPYC, Intel Xeon).", "rev-vdW-DF2 force constants of an adsorbate by finite differences in the DFT code, 3 runs (93 atoms): 847 to 1,009 s each on 16 vCPUs (AMD EPYC, Intel Xeon)."]}